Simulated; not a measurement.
{"formula": "Mg2Rh5B2As", "space_group": "P4/mbm", "property": "optical response and colour of a metal", "method": {"name": "r²SCAN", "program": "dft", "known_error": "In our tests on 21 metals, its reflectance near 633 nm missed the measured one by 4 percentage points in the median, but by 19 to 28 in copper, TiN and AuAl₂, and in an earlier test by 38 in VN."}, "notes": ["The spectrum is that of independent particles, without local fields or spin–orbit coupling. The free electrons' damping isn't calculated, but taken as 0.1 eV. The transitions between bands are smeared by 0.1 eV, and their lifetimes, which would smooth peaks and dips, are left out.", "A reflectance is a flat surface's at normal incidence, and the colour is that of its mirror reflection in daylight. They and ε are means over polarisations. The film is free-standing and has that mean ε, and the sunlight is AM1.5G. The sphere is far smaller than the wavelength, and a value for a range is a mean over photon energy.", "The lowest plasmon is taken as the first energy at which ε₁ rises through zero with an ε₂ under 2, or under 5 if that zero is sharp. The strongest peak of energy loss can lie far higher. Over 8 eV ε₁ often grazes zero, so the plasmon can be many eV wide, and another zero could have counted. Its energy hasn't been tested against measurement."], "structure": {"cell": {"a": 9.319, "c": 2.949}, "sites": [["Mg", "4g", 0.1738, 0.6738, 0], ["Rh", "2c", 0, 0.5, 0.5], ["Rh", "8j", 0.0736, 0.2143, 0.5], ["B", "4g", 0.3749, 0.8749, 0], ["As", "2a", 0, 0, 0]], "relaxed_in": "r²SCAN", "starting_structure": "a calculated one from the Open Quantum Materials Database"}, "values": {"unscreened_plasma_energy_of_free_electrons_eV": 2.79, "least_unscreened_plasma_energy_over_polarisations_eV": 2.51, "polarisation_of_plasmon_and_onset": "along c", "lowest_plasmon_eV": 21.13, "interband_onset_eV": null, "reflectance_percent": {"450 nm": 48, "550 nm": 50, "633 nm": 50, "650 nm": 50}, "permittivity_at_633_nm": {"ε1": 4.2, "ε2": 19}, "interband_ε2": {"0.5 eV": 47, "0.75 eV": 33, "1 eV": 34, "1.25 eV": 27, "1.5 eV": 20, "2 eV": 19, "3 eV": 15, "5 eV": 6.8}, "colour_CIELAB": {"L*": 76, "a*": -1, "b*": 2, "C*": 2}, "sunlight_absorbed_by_an_opaque_piece_percent": 46, "daylight_through_a_10_nm_film_percent": 24, "width_of_hyperbolic_range_eV": 0.0, "absorption_of_a_small_sphere_in_water_um2_per_um3": {"400 to 700 nm": 14, "700 to 1350 nm": 5.4}, "mean_interband_ε2_from_800_to_2500_nm": 31}, "ground_state": {"method": "r²SCAN", "program": "dft", "energy_above_hull_meV_per_atom": 0, "magnetic_order": "none"}, "notes_on_the_results": {"notes": ["The free electrons' plasma energy is 2.79 eV (2.5 across c and 3.3 along c). The plasmon is given for light polarised along c, where the crystal conducts best. That polarisation's ε₁ first rises through zero at 0.83 eV, but with an ε₂ of 38 that is too damped to count as a plasmon. The lowest zero that is sharp, or has little loss, is the plasmon at 21.13 eV.", "For light polarised along c, the ε₂ of the transitions between bands is already over 1 at 0.3 eV, the lowest energy that is looked at, so no onset is given. A clear window, in which it stays under 1 just above the plasmon, is looked for only where the plasmon lies under 5 eV.", "At 633 nm, by axis, ε is 7.0 + 19i across c and −1.4 + 17i along c. Depending on the polarisation, it reflects 49% across c and 53% along c, a contrast of 4 points.", "The absorption of a small sphere of it in water has no strong, clear peak between 0.5 and 5 eV, but rises to 54 μm² per μm³ by 5 eV. The sphere's plasmon needs ε₁ near −3.5 and a small ε₂.", "From 3.49 eV to 4.63 eV, ε₁ is negative for one polarisation and positive for another, and that is the widest of several such stretches. But to count as hyperbolic it has to be larger in size than ε₂ in both, and no such range is 0.05 eV wide. Within that stretch it comes nearest at 3.91 eV, where ε is −1.4 + 9.3i across c and 1.4 + 9.5i along c."]}, "run_times": {"this_property": ["r²SCAN single point with independent-particle optics (20 atoms, 256 k-points, 259 bands, k·p interpolation between the k-points): 6.8 min on 4 vCPUs (Intel Xeon)."]}}